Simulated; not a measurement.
{"formula": "C12H7FeNO3S3", "space_group": "P2_1", "property": "Mössbauer parameters", "of": {"nucleus": "57Fe"}, "method": {"name": "r²SCAN+rVV10", "program": "dft", "known_error": "In our tests its isomer shifts missed 37 measured ones by 0.07 mm/s on average, and its splittings were typically a quarter off, but far more in FeSi, FeP and FeSe and where d orbitals are nearly degenerate."}, "notes": ["The parameters are for atoms at rest. Velocities are for the γ ray of 14.41 keV. The splitting has the sign of eQVzz, for the excited level's tabulated quadrupole moment Q of +160 mb (Stone, IAEA, INDC(NDS)-0833, 2021).", "The isomer shift is against α-iron, at room temperature, from the density at the nucleus by a straight line that is fitted to the measured shifts of 37 sites."], "caution": "The crystal's structure or ground state is in some doubt; see the notes after the results.", "values": {"sites": {"Fe": {"isomer_shift_mm_per_s": -0.23, "quadrupole_splitting_mm_per_s": 1.17, "Vzz_1e21_V_per_m2": 6.78, "asymmetry": 0.47, "Vzz_axis": "at 19° to its shortest bond (to C)"}}}, "structure": {"cell": {"a": 9.055, "b": 7.079, "c": 10.637, "beta": 96.07}, "sites": [["N", "2a", 0.0863, -0.0055, 0.37], ["H", "2a", 0.1121, 0.004, 0.8644], ["H", "2a", 0.1293, 0.5037, 0.2676], ["H", "2a", 0.2212, 0.3612, 0.053], ["H", "2a", 0.2155, 0.6132, 0.0565], ["H", "2a", 0.3476, 1.0038, 0.7656], ["H", "2a", 0.3464, 0.0021, 0.5347], ["H", "2a", 0.3901, 0.4935, 0.0725], ["Fe", "2a", 0.2335, 0.9917, 0.2484], ["C", "2a", 0.0266, 0.4992, 0.4416], ["C", "2a", 0.0263, 0.5014, 0.3107], ["C", "2a", 0.0595, 0.4955, 0.6722], ["C", "2a", 0.1036, 0.4937, 0.8024], ["C", "2a", 0.1097, 0.0023, 0.7625], ["C", "2a", 0.1069, 0.9978, 0.5009], ["C", "2a", 0.2427, 1.0021, 0.7064], ["C", "2a", 0.2427, 0.0004, 0.5765], ["C", "2a", 0.2765, 0.4905, 0.0276], ["C", "2a", 0.3299, 0.1951, 0.3054], ["C", "2a", 0.3472, 0.8174, 0.3281], ["C", "2a", 0.3286, -0.023, 0.1145], ["O", "2a", 0.4029, 0.3217, 0.3401], ["O", "2a", 0.3818, -0.0323, 0.0209], ["O", "2a", 0.4316, 0.714, 0.3785], ["S", "2a", 0.0382, 0.9884, 0.1073], ["S", "2a", 0.179, 0.4986, 0.5549], ["S", "2a", 0.2896, 0.4971, 0.8601]], "relaxed_in": "r²SCAN+rVV10", "starting_structure": "a measured one from the Crystallography Open Database"}, "ground_state": {"method": "r²SCAN+rVV10", "program": "dft", "energy_above_hull_meV_per_atom": 288, "magnetic_order": "none"}, "notes_on_the_results": {"notes": ["By Löwdin's projections, Fe's d orbitals hold 6.85 electrons, and dxy + dx²−y² − (dxz + dyz)/2 − dz² is +0.32, with z along the axis of Vzz. These counts move charge from anions to cations, so they compare only between sites with like neighbours, and to about 0.03 electron. A positive imbalance makes Vzz more positive, but uneven p orbitals, which aren't counted, often outweigh it.", "The remaining notes are on the crystal's structure and ground state.", "The crystal's relaxation moved far from the starting structure.", "Its volume ends 7% smaller than in the measured structure from which it began. The calculation leaves out thermal and zero-point expansion.", "In our tests on crystals of molecules, so narrow a gap in r²SCAN+rVV10 was typically 40 to 50% narrower than HSE06's."]}, "run_times": {"this_property": ["r²SCAN+rVV10 single point with electric field gradients (54 atoms, 60 k-points): 40 s on 16 vCPUs (AMD EPYC).", "r²SCAN+rVV10 single point (54 atoms, 60 k-points): 47 s on 16 vCPUs (AMD EPYC).", "Together these used 23 vCPU-minutes."]}}